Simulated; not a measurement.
{"step": "SiN* → N* + Si*", "face": "NbSi₂(10-12)", "about": "Part of a survey of atoms and small clusters of C, B, Si and P, some with N or O, which a precursor or co-reactant might leave in the thermal atomic layer deposition of NbSi2 on itself. The slab was cut from the crystal at rev-vdW-DF2's lattice (a = 4.810, c = 6.607 Å), and is 7.6 Å thick, with its lowest 52% of atoms held and Si outermost. In rev-vdW-DF2 it had the lowest surface energy, by only 1 to 3%, of 24 endings of 6 low-index faces that aren't polar, each in its smallest cell, at chemical potentials midway between those of the film's equilibria with its two neighbouring solids. In rev-vdW-DF2's tests of this slab with Cl, CO and an adatom, a finer k-mesh than the energies' moved an energy of adsorption by up to 0.006 eV (0.5%), a wider cell (where the site was the same) by 0.01 eV (1.0%), and more held layers by 0.03 eV (2.5%), where the percentages are of those energies' mean size.", "method": "Plane-wave PAW DFT in our DFT code. rev-vdW-DF2 made the structures and vibrations, from starts that learned potentials proposed, and r²SCAN+rVV10, optB88-vdW and RPBE are single points on those structures. optB88-vdW is close kin to rev-vdW-DF2, so their agreement shows little, and RPBE has no dispersion, so it binds large fragments too weakly. A star marks what is adsorbed. Each fragment is alone in its cell on a clean face, where a film that grows is crowded and rough. Energies are electronic, with no zero-point energy unless they say so. The slab is Nb27Si60, with its lowest 45 atoms held, in a cell of 1.53 nm² by 22.5 Å, with a dipole correction. Its k-mesh is 2×2 shifted for structures and 3×3 shifted for energies, which are extrapolated from a Gaussian smearing of 0.2 eV. Each energy had a search for lower electronic states. rev-vdW-DF2's also tested for a magnet, and the other methods have spin only where it found one. Wavenumbers are with the slab held still, so by the reduced mass the stretch of a bond to one of its atoms is too low, by up to about half where that atom is much the lighter. Reactants and products are each at their lowest found, and apart, from runs that aren't among those timed here. Atoms count as bonded within 1.22 times the sum of their covalent radii plus 0.1 Å, and hollows of different stacking aren't told apart.", "search": "The learned potential PET-MAD began 18 scans and 40 guesses with the bonds half made, and refined the lowest, which it also tried at 24 other places. Another learned potential climbed from 32 copies of the lowest tops. DFT tried 2 of the lowest paths, and a lower one may exist. Moves between sites and conformers are taken to be faster than the step. One calculator jumped between all these structures, which is the likely cause of any warning on its trajectory's energy.", "known_errors": ["Against 15 barriers of small molecules on Ru, Rh, Ir and NiAl, derived from measurements (three are those of functionals that match molecular beams, one of them RPBE), the mean absolute error was 0.41 eV (46% of the mean size) in rev-vdW-DF2, 0.50 (55%) in r²SCAN+rVV10, 0.35 (39%) in optB88-vdW and 0.16 (18%) in RPBE. On average rev-vdW-DF2 put the 7 from the gas 0.56 eV (77%) too low, the 5 splittings on the surface 0.29 eV (31%) too low and the 3 recombinations 0.28 eV (22%) too high. In rev-vdW-DF2, 29 differences between them of over 0.2 eV (0.87 on average) were 58% off, and 86% had the right sign. So rev-vdW-DF2 missed our pass mark (0.2 eV and 25%, with differences under 50% off and 85% right in sign). RPBE met it. Trends between faces are barely tested. No measured case had a halogen, a precursor or a large ligand, or was on Mo or a silicide.", "No measured case had B, Si, P, a bare cluster or a C–C scission, and the error in an energy of formation grows with each atom.", "A random 162 steps were searched again on PET-MAD alone, about three times as hard and from another seed. In rev-vdW-DF2 its top was over 0.1 eV lower (about 14% of a typical barrier) in 24, and that much higher in 11. Only 10 of the lower ones were converged saddles that lead to the products, and those were at most 0.5 eV lower.", "As a test of the program alone, VASP made r²SCAN+rVV10 single points on the same structures for 1099 steps of smaller fragments without spin. Its barriers differed from our DFT code's by a mean 0.004 eV (0.6% of their mean size), and by at most 0.03."], "outcome": "The top is a saddle that was converged on DFT's forces, with a negative curvature along its mode. DFT relaxations from its two sides gave the structures before and after it. Those could stop at 0.05 eV/Å, so either may be a shelf and no true minimum.", "top_above_the_reactants_eV": {"rev-vdW-DF2": 1.07, "r²SCAN+rVV10": 1.07, "optB88-vdW": 1.03, "RPBE": 1.03, "range": "0.04 eV, 4% of their mean size (0.04 eV without RPBE)"}, "reaction_energy_eV": {"rev-vdW-DF2": 0.45, "r²SCAN+rVV10": 0.43, "optB88-vdW": 0.41, "RPBE": 0.34, "range": "0.11 eV, 27% of their mean size (0.04 eV without RPBE)", "signs": "agree"}, "rates": {"about": "By transition-state theory, at kT/h over the highest in free energy of the top and the two sides, with no tunnelling, diffusion or count of equivalent paths. Where two fragments meet, a constant is per site, and is to be multiplied by both coverages. The adsorbate's atoms vibrate harmonically on a rigid slab, with imaginary modes and those under 50 cm⁻¹ raised to that, which understates the entropy of what is loosely bound.", "°C": [200, 300, 400], "forward": {"rev-vdW-DF2_zero_point_change_to_the_top_eV": -0.01, "rev-vdW-DF2_prefactor_over_the_top_at_300_°C_per_s": "3.9e+12", "log10_rate_constant_per_s": {"rev-vdW-DF2": [1.3, 3.3, 4.7], "r²SCAN+rVV10": [1.3, 3.3, 4.7], "optB88-vdW": [1.8, 3.7, 5.0], "RPBE": [1.8, 3.7, 5.0], "range": [0.5, 0.4, 0.3], "range_without_RPBE": [0.5, 0.4, 0.3]}}, "backward": {"rev-vdW-DF2_zero_point_change_to_the_top_eV": -0.01, "rev-vdW-DF2_prefactor_over_the_top_at_300_°C_per_s": "4.7e+12", "log10_rate_constant_per_s": {"rev-vdW-DF2": [6.1, 7.3, 8.1], "r²SCAN+rVV10": [5.9, 7.1, 8.0], "optB88-vdW": [6.2, 7.3, 8.1], "RPBE": [5.5, 6.8, 7.6], "range": [0.7, 0.5, 0.5], "range_without_RPBE": [0.3, 0.2, 0.1]}}}, "in_rev-vdW-DF2": {"apart": {"SiN*": "N to 2 Nb and 1 Si; Si to 2 Nb and 2 Si", "N*": "N to 2 Nb and 1 Si", "Si*": "Si to 1 Nb and 3 Si"}, "along_the_path": {"before": {"eV_against_the_top_on_the_structures_mesh": -0.79, "parting_N1–Si2_Å": 1.84, "bonded": "N to 2 Nb and 1 Si; Si to 1 Nb and 2 Si"}, "top": {"eV_against_the_top_on_the_structures_mesh": 0.0, "parting_N1–Si2_Å": 3.84, "bonded": "N to 2 Nb and 1 Si; Si to 2 Si"}, "after": {"eV_against_the_top_on_the_structures_mesh": -0.69, "parting_N1–Si2_Å": 5.74, "bonded": "N to 2 Nb and 1 Si; Si to 2 Nb and 3 Si"}}, "at_the_top": {"bonds_to_the_slab_Å": {"N1–Si(s)": [1.74], "N1–Nb(s)": [1.99, 2.14], "Si2–Si(s)": [2.35, 2.37]}, "bader_charge_e": -1.47, "bader_charges_e": {"N1": -1.66, "Si2": 0.19}, "work_function_eV": {"clean": 4.98, "with_it": 4.94}, "d_band_centre_of_the_bonded_atoms_when_clean_eV": 0.6, "largest_move_of_a_slab_atom_Å": 0.75, "wavenumbers_cm-1": "56i 260 275 350 408 675", "structure_Å": "N1 0.00 0.00 -0.15; Si2 -1.65 3.21 1.16; Nb(s) -1.18 1.16 -1.51; Nb(s) 1.75 0.05 -1.11; Si(s) -1.23 -1.24 -0.10; Si(s) -0.26 3.77 -0.67; Si(s) -3.31 2.13 -0.11"}}, "notes_on_the_results": {"doubts": ["N* moves an atom of the slab by 0.78 Å, so it doesn't simply lie on the face as that was cut."]}, "run_times": ["a search for a fragment's poses with the learned potential PET-MAD (89 atoms): 182 s on 16 vCPUs (AMD EPYC).", "a search for a step's saddles with the learned potential PET-MAD (89 atoms): 481 s on 16 vCPUs (Intel Xeon).", "rev-vdW-DF2 search for a saddle and its ends in our DFT code, with the learned potential PET-MAD choosing the steps (89 atoms): 460 s on 16 vCPUs (AMD EPYC).", "rev-vdW-DF2 relaxation of a slab in our DFT code (87 atoms): 33 s on 16 vCPUs (AMD EPYC).", "rev-vdW-DF2 single point on a slab in our DFT code, with a search for lower electronic states, 3 runs (87 to 89 atoms): 16 to 525 s each on 16 vCPUs (AMD EPYC, Intel Xeon).", "r²SCAN+rVV10 single point on a slab in our DFT code, with a search for lower electronic states, 2 runs (87 to 89 atoms): 126 to 292 s each on 16 vCPUs (AMD EPYC, Intel Xeon).", "optB88-vdW single point on a slab in our DFT code, with a search for lower electronic states, 2 runs (87 to 89 atoms): 36 to 43 s each on 16 vCPUs (AMD EPYC).", "RPBE single point on a slab in our DFT code, with a search for lower electronic states, 2 runs (87 to 89 atoms): 31 to 73 s each on 16 vCPUs (AMD EPYC, Intel Xeon).", "searches for saddles and their ends with a learned potential, and not DFT (89 atoms): 18 s on one shared H100.", "rev-vdW-DF2 force constants of an adsorbate by finite differences in our DFT code (89 atoms): 248 s on 16 vCPUs (Intel Xeon)."]}